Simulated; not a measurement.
{"material": "amorphous Al₄₆La₃₀Hf₂₄ oxynitride with 30% N", "family": "amorphous high-κ oxides", "design": {"base": "Al", "second": "Hf", "second_percent": 24, "third": "La", "third_percent": 30, "fourth": null, "fourth_percent": 0, "nitrogen": 30}, "nominal_atomic_percent": {"Al": 19.1, "Hf": 9.96, "La": 12.45, "N": 17.55, "O": 40.94}, "method": "One cell of this glass, which learned potentials quenched from the melt and DFT then relaxed. One cell's values scatter about the glass's. Springs kept the hot anions from pairing. So fast a quench leaves more disorder than a real glass has, and the composition may really crystallise or unmix. VASP then calculated the cells in r²SCAN+rVV10 at one k-point, without spin. A cell counts as relaxed if no force is over 0.15 eV/Å. A learned potential proposes how the ions follow a strain or a field, and directions in which it slides are pinned. That can leave one cell's modulus a fifth too high. The moduli are Voigt's averages, an upper bound. Neighbours are counted within 1.32 times the cation's usual distance to its three nearest anions, and their means are over the cations. The mean bond length averages each kind of bond's median. The formation energy is from the elements' crystals and molecules, whose runs had their own cutoff and k-meshes, with no correction. The electrons' responses are plain r²SCAN's. The spectrum is of independent electrons on a finer mesh, with the empty bands raised by HSE06's shift. Tauc's line is fitted where α is 30,000 to 200,000 per cm, and no gap is given where it ends well below the cells' lowest transitions. The index is at 633 nm, from ε∞ in a finite field, with that spectrum's dispersion.", "check_against_measurements": {"summary": "Against measurements on dense films and bulk glasses of oxides and oxynitrides, this method's mean error, and its root-mean-square error in a change, were: density 1% low and 5% (45 cases); Young's modulus 18% low and 21% (29 cases); index 1% high and 3% (34 cases); dielectric constant κ 3% low and 37% (76 cases); Tauc gap 13% low and 23% (31 cases, and 1 with no value). Over amorphous materials of all sorts, they were 1% high and 2% for 50 bond lengths, and 1% high and 13% for 53 coordination numbers. No formation energy or thermal conductivity was compared.", "properties": {"density": {"bar": "met", "least_change_taken_as_resolved": "12%"}, "Young's modulus": {"bar": "missed, with an error in a change of 21% (23% among films), against a bar of 11% and 64% for predicting no change", "least_change_taken_as_resolved": "26%"}, "refractive index": {"bar": "missed, with an error in a change of 4.1% among films, against a bar of 3.5% and 19% for predicting no change", "least_change_taken_as_resolved": "7%"}, "dielectric constant κ": {"bar": "missed, with an error in a change of 37% (45% among films), against a bar of 15% and 90% for predicting no change", "least_change_taken_as_resolved": "57%"}, "Tauc gap": {"bar": "missed, with an error in a change of 23%, against a bar of 9% and 39% for predicting no change", "least_change_taken_as_resolved": "26%"}, "mean bond length": {"bar": "missed, with an error in a change of 2.7% among films, against a bar of 2% and 22% for predicting no change", "least_change_taken_as_resolved": "4%"}, "mean coordination number": {"bar": "missed, with an error in a change of 13% (15% among films), against a bar of 10% and 69% for predicting no change", "least_change_taken_as_resolved": "17%"}}}, "known_limit": "In the comparison with measurements, five of nine films with much La or Zr had a calculated κ of 1.6 to 1.8 times the measured one, though two of LaLuO₃ had a third too little. So a rise in κ that comes from adding either may not be real.", "atoms_in_the_cell": {"Al": 19, "Hf": 10, "La": 13, "N": 18, "O": 41}, "density_g_per_cm3": 6.047, "youngs_modulus_gpa": 123.228, "mean_coordination": 5.333, "mean_bond_length_angstrom": 2.161, "formation_energy_ev_per_atom": -2.854, "static_dielectric_constant": 19.621, "refractive_index": 2.11, "tauc_gap_ev": 3.809, "bulk_modulus_gpa": 101.393, "shear_modulus_gpa": 47.489, "electronic_dielectric_constant": 4.271, "hse06_gap_between_levels_at_gamma_ev": 3.748, "failures": [], "structure_from_the_learned_potential": {"cubic_cell_side_angstrom": 11.148, "positions_angstrom": {"Al": [[4.757, 2.425, 2.896], [1.831, 9.511, 3.959], [9.386, 5.927, 2.936], [0.447, 3.551, 7.36], [0.932, 7.158, 1.971], [6.345, 6.883, 2.061], [1.971, 1.033, 2.599], [8.585, 8.671, 1.588], [6.733, 8.619, 10.185], [10.018, 10.593, 10.03], [3.282, 4.949, 2.188], [3.603, 2.234, 0.374], [5.698, 4.287, 0.67], [10.655, 2.101, 10.069], [10.417, 7.827, 0.172], [2.376, 3.89, 9.58], [9.686, 1.427, 7.607], [4.099, 1.381, 8.459], [8.784, 3.269, 1.262]], "Hf": [[9.444, 5.38, 6.505], [7.358, 7.398, 7.484], [7.362, 0.42, 3.096], [4.282, 9.361, 8.668], [10.399, 0.47, 2.141], [7.144, 3.281, 7.088], [4.38, 6.661, 10.691], [5.532, 8.709, 5.321], [0.636, 3.828, 1.342], [4.58, 0.295, 5.198]], "La": [[7.221, 10.831, 7.769], [5.99, 5.266, 4.553], [2.941, 3.289, 5.516], [9.893, 2.815, 4.502], [4.655, 9.561, 2.06], [1.423, 10.659, 7.338], [6.852, 1.115, 10.969], [0.964, 6.984, 8.89], [9.623, 9.559, 5.169], [8.161, 5.462, 10.16], [1.89, 10.165, 10.987], [1.224, 6.537, 5.096], [4.386, 5.663, 7.694]], "N": [[1.006, 10.612, 2.74], [5.567, 7.527, 9.14], [7.095, 7.909, 0.732], [7.728, 5.241, 7.856], [3.592, 9.906, 4.396], [6.279, 10.967, 1.582], [0.471, 2.16, 2.472], [8.536, 1.585, 1.765], [9.053, 0.83, 9.307], [1.488, 5.449, 2.373], [5.771, 6.908, 6.218], [0.19, 5.454, 7.23], [2.851, 5.675, 9.822], [4.976, 10.089, 6.88], [10.056, 7.346, 1.945], [4.853, 5.8, 1.508], [5.21, 2.588, 1.122], [3.149, 11.034, 9.101]], "O": [[1.016, 7.881, 0.331], [5.885, 1.766, 8.401], [3.159, 5.637, 5.67], [9.569, 9.424, 0.215], [8.692, 9.863, 2.832], [5.359, 3.843, 6.433], [2.222, 3.716, 7.836], [9.549, 0.63, 4.067], [9.693, 3.272, 7.139], [3.805, 8.618, 11.074], [8.054, 1.52, 6.618], [4.157, 4.026, 3.474], [9.844, 4.318, 2.245], [1.891, 7.95, 3.172], [7.917, 4.097, 5.345], [10.081, 6.714, 10.076], [0.234, 9.742, 9.262], [2.927, 0.78, 1.087], [10.982, 0.61, 0.011], [7.422, 9.05, 6.177], [3.553, 1.338, 6.699], [8.041, 8.641, 8.983], [3.342, 1.519, 3.664], [7.641, 6.13, 3.016], [2.657, 8.367, 7.987], [0.831, 9.073, 5.406], [10.268, 11.089, 6.767], [10.121, 5.646, 4.536], [6.03, 10.222, 9.833], [5.931, 1.779, 4.024], [0.181, 1.96, 8.373], [0.936, 3.318, 10.495], [0.708, 2.975, 5.657], [9.626, 3.366, 10.862], [3.584, 2.568, 9.797], [2.731, 3.566, 1.163], [5.61, 7.815, 3.403], [9.203, 7.338, 6.585], [6.25, 10.449, 4.426], [7.42, 4.282, 0.946], [5.676, 4.987, 10.203]]}}, "structure_relaxed_by_dft": {"cubic_cell_side_angstrom": 11.123, "positions_angstrom": {"Al": [[4.739, 2.405, 2.89], [1.832, 9.476, 3.968], [9.356, 5.913, 2.935], [0.462, 3.524, 7.346], [0.916, 7.134, 1.964], [6.308, 6.869, 2.051], [1.945, 1.035, 2.602], [8.561, 8.626, 1.598], [6.708, 8.618, 10.172], [9.979, 10.575, 10.011], [3.241, 4.931, 2.175], [3.566, 2.238, 0.367], [5.657, 4.27, 0.645], [10.664, 2.083, 10.045], [10.408, 7.837, 0.165], [2.392, 3.886, 9.545], [9.675, 1.438, 7.586], [4.101, 1.404, 8.436], [8.768, 3.252, 1.272]], "Hf": [[9.432, 5.382, 6.497], [7.352, 7.4, 7.491], [7.352, 0.421, 3.112], [4.284, 9.358, 8.654], [10.359, 0.426, 2.128], [7.136, 3.275, 7.084], [4.353, 6.651, 10.671], [5.511, 8.692, 5.309], [0.583, 3.808, 1.288], [4.578, 0.301, 5.188]], "La": [[7.236, 10.819, 7.737], [5.939, 5.247, 4.544], [2.933, 3.274, 5.496], [9.863, 2.801, 4.486], [4.607, 9.565, 2.072], [1.424, 10.642, 7.324], [6.811, 1.127, 10.949], [0.94, 6.996, 8.82], [9.603, 9.518, 5.164], [8.136, 5.504, 10.161], [1.881, 10.149, 10.963], [1.239, 6.516, 5.059], [4.404, 5.628, 7.689]], "N": [[1.0, 10.582, 2.756], [5.567, 7.52, 9.112], [7.079, 7.874, 0.72], [7.709, 5.235, 7.864], [3.585, 9.862, 4.427], [6.265, 10.923, 1.585], [0.446, 2.146, 2.437], [8.512, 1.559, 1.74], [9.038, 0.878, 9.305], [1.445, 5.425, 2.372], [5.783, 6.892, 6.206], [0.221, 5.417, 7.197], [2.825, 5.686, 9.779], [4.993, 10.087, 6.881], [10.029, 7.322, 1.927], [4.825, 5.783, 1.5], [5.178, 2.578, 1.122], [3.156, 11.034, 9.103]], "O": [[1.025, 7.874, 0.335], [5.897, 1.791, 8.355], [3.182, 5.618, 5.627], [9.544, 9.422, 0.239], [8.675, 9.822, 2.838], [5.344, 3.817, 6.412], [2.245, 3.686, 7.803], [9.492, 0.625, 4.043], [9.681, 3.28, 7.152], [3.806, 8.612, 11.04], [8.063, 1.528, 6.578], [4.126, 4.002, 3.449], [9.785, 4.297, 2.29], [1.898, 7.935, 3.147], [7.904, 4.106, 5.345], [10.067, 6.707, 10.054], [0.213, 9.706, 9.245], [2.909, 0.782, 1.095], [10.963, 0.591, 0.007], [7.416, 9.016, 6.153], [3.544, 1.328, 6.687], [8.032, 8.66, 8.987], [3.333, 1.486, 3.663], [7.606, 6.097, 2.985], [2.637, 8.4, 7.962], [0.823, 9.025, 5.405], [10.226, 11.051, 6.759], [10.091, 5.684, 4.537], [6.017, 10.219, 9.8], [5.921, 1.783, 4.021], [0.201, 1.919, 8.335], [0.99, 3.241, 10.431], [0.704, 2.918, 5.648], [9.763, 3.392, 10.948], [3.626, 2.588, 9.766], [2.689, 3.572, 1.132], [5.577, 7.798, 3.395], [9.231, 7.339, 6.648], [6.24, 10.43, 4.43], [7.389, 4.203, 0.856], [5.621, 4.987, 10.162]]}}, "run_times": ["melt and quench on the learned potential PET-MAD-S 1.6 (with VASP's single points, to correct its pressure), 6 runs (99 to 101 atoms): 7,555 to 8,384 s each on 4 vCPUs (AMD EPYC).", "r²SCAN+rVV10 relaxation in VASP, 6 runs (99 to 101 atoms): 664 to 12,706 s each on 16 vCPUs (AMD EPYC).", "r²SCAN response to a field in VASP, 4 runs (99 to 101 atoms): 1,410 to 3,470 s each on 16 vCPUs (AMD EPYC, Intel Xeon).", "r²SCAN+rVV10 force constants in VASP, 4 runs (99 to 101 atoms): 741 to 1,244 s each on 16 vCPUs (AMD EPYC, Intel Xeon).", "r²SCAN+rVV10 elastic constants in VASP, 6 runs (99 to 101 atoms): 1,172 to 1,891 s each on 16 vCPUs (AMD EPYC, Intel Xeon).", "HSE06 levels in VASP, 4 runs (99 to 101 atoms): 174 to 537 s each on 16 vCPUs (AMD EPYC, Intel Xeon).", "r²SCAN optical spectrum in VASP, 4 runs (99 to 101 atoms): 620 to 1,309 s each on 16 vCPUs (AMD EPYC, Intel Xeon)."]}